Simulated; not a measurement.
{"formula": "Pb3Ge5Br16", "space_group": "Cm", "property": "orbital make-up of the electronic states", "method": {"name": "r²SCAN+rVV10, with Löwdin's projections of the states", "program": "our DFT code", "known_error": "In our tests on 61 crystals, our DFT code and VASP agreed within 0.05 eV on a centre and 1 point on a share nine times in ten, but another choice of orbitals often changes a share by 10 to 60% of itself, and typically moves a centre by 0.1 eV, or by 0.3 for an early metal's d and 0.7 for a metal's p."}, "notes": ["Our DFT code projects the states on free atoms' orbitals, made orthogonal by Löwdin's method, and our own script averages over energy, so counts and shares are approximate.", "A shell's centre is the mean energy of the middle 80% of its filled states, over all its element's atoms, and its marks are the means around their 10% and 90% points. Its count includes its share of the bonds, so a formally empty shell has one too.", "Energies are from the valence-band top, and states are counted down to −17 eV. A shell may have gaps between its marks, so its centre is a mean and needn't be a level. Weight in a distant band can pull a mark far out, and the centre too.", "The shares of the highest filled and the lowest empty state are means over any states that are degenerate with them. Those within 0.3 eV can differ, since a flatter band nearby can outweigh that state.", "The rest of the states lies in shells that aren't named, such as most elements' outer s, or in no orbital, as between the atoms.", "These states are calculated without spin–orbit coupling, which would split Br 4p and Pb 6p.", "The remaining notes are on the crystal's structure and ground state.", "Without spin–orbit coupling, the gap in r²SCAN+rVV10 of a halide of Tl or Pb is typically about 10% too narrow.", "With spin–orbit coupling a gap in r²SCAN+rVV10 is usually too narrow, so it needn't be nearer the real one than the gap without."], "structure": {"cell": {"a": 14.688, "b": 8.238, "c": 13.041, "beta": 89.84}, "sites": [["Pb", "2a", 0, 0, 0], ["Pb", "4b", 0.076, 0.2478, 0.4903], ["Ge", "2a", 0.3329, 0, 0.5199], ["Ge", "2a", 0.5154, 0, 0.7679], ["Ge", "2a", 0.81, 0, 0.26], ["Ge", "4b", 0.2624, 0.2392, 0.003], ["Br", "2a", 0.0061, 0, 0.3498], ["Br", "2a", 0.1853, 0, 0.1236], ["Br", "2a", 0.1812, 0, 0.6299], ["Br", "2a", 0.3276, 0, 0.8826], ["Br", "2a", 0.493, 0, 0.3636], ["Br", "2a", 0.6559, 0, 0.6426], ["Br", "2a", 0.6749, 0, 0.1333], ["Br", "2a", 0.8363, 0, 0.8749], ["Br", "4b", 0.0877, 0.26, 0.8675], ["Br", "4b", 0.2492, 0.2615, 0.3702], ["Br", "4b", 0.4042, 0.237, 0.12], ["Br", "4b", 0.4042, 0.2349, 0.6257]], "relaxed_in": "r²SCAN+rVV10", "starting_structure": "a calculated one from the Alexandria database"}, "values": {"filled_shells": {"Pb 6s": {"electrons_per_atom": 2.0, "centre_eV": -6.79, "lower_mark_eV": -8.2, "upper_mark_eV": -0.9}, "Pb 6p": {"electrons_per_atom": 1.4, "centre_eV": null, "lower_mark_eV": null, "upper_mark_eV": -1.9}, "Ge 4s": {"electrons_per_atom": 1.9, "centre_eV": -6.04, "lower_mark_eV": -9.2, "upper_mark_eV": -0.3}, "Ge 4p": {"electrons_per_atom": 1.7, "centre_eV": null, "lower_mark_eV": null, "upper_mark_eV": -1.8}, "Br 4p": {"electrons_per_atom": 5.3, "centre_eV": -2.14, "lower_mark_eV": -4.2, "upper_mark_eV": -0.8}}, "shares_within_0.3_eV_of_the_valence_band_top_percent": {"Br 4p": 70, "Ge 4s": 22, "Ge 4p": 4, "Pb 6s": 2, "Pb 6p": 1, "the rest": 1}, "shares_within_0.3_eV_of_the_conduction_band_bottom_percent": {"Ge 4p": 48, "Pb 6p": 27, "Br 4p": 13, "Ge 4s": 1, "the rest": 12}, "shares_of_the_highest_filled_state_percent": {"Br 4p": 70, "Ge 4s": 22, "Pb 6s": 3, "Ge 4p": 2, "Pb 6p": 1, "the rest": 1}, "shares_of_the_lowest_empty_state_percent": {"Ge 4p": 55, "Pb 6p": 27, "Br 4p": 6, "the rest": 12}}, "ground_state": {"method": "r²SCAN+rVV10", "program": "our DFT code", "energy_above_hull_meV_per_atom": 38, "magnetic_order": "none"}, "notes_on_the_results": {"notes": ["Part of Pb 6p lies far down, among the s bands, which pull its lower mark down to −14.5 eV, and can pull its centre too, which comes out at −4.14 eV, so neither is given as a value.", "Part of Ge 4p lies far down, among the s bands, which pull its lower mark down to −13.8 eV, and can pull its centre too, which comes out at −4.15 eV, so neither is given as a value."]}, "run_times": {"this_property": ["Our DFT code, r²SCAN+rVV10 single point with density of states (24 atoms, 48 k-points, 320-point k-mesh for the density of states): 4.0 min on 16 vCPUs (Intel Xeon)."]}}